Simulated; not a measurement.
{"formula": "NiPt", "space_group": "P4/mmm", "property": "shifts of the vibrations at Γ with pressure", "method": {"name": "harmonic modes at Γ, from force constants by displacements in r²SCAN, in cells with 2% less and more volume, with the shape and atoms relaxed, in the same magnetic order", "program": "The DFT code, with our own scripts for the modes and their slopes", "known_error": "In our only test on a metal, Sb, the slope was nearly twice the measured one, while in 14 insulators without moments, half of 62 measured slopes, all under 10 cm⁻¹ per GPa, were met within 0.4."}, "notes": ["A Grüneisen parameter is −d ln ν/d ln V, and a slope is that times the frequency over the bulk modulus, both at zero pressure and 0 K.", "In our tests, two codes' Grüneisen parameters differed by up to 0.15 for lines above 170 cm⁻¹, and mostly by up to 0.4 for those from 90 to 150, and none under 90 was compared.", "The k-points can move a metal's low modes far: in our tests a denser mesh raised one by half in one metal, and made a large imaginary one real in another.", "The values leave out spin–orbit coupling.", "The remaining notes are on the crystal's structure and ground state.", "r²SCAN can give a metal moments that are too large, or that the real one lacks, and can choose the wrong order."], "caution": "Some of these results are doubtful; see the notes after them.", "structure": {"cell": {"a": 2.71, "c": 3.572}, "sites": [["Ni", "1a", 0, 0, 0], ["Pt", "1d", 0.5, 0.5, 0.5]], "relaxed_in": "r²SCAN", "starting_structure": "a calculated one from the Materials Project"}, "values": {"highest_mode_slope_cm-1_per_GPa": 2.7, "highest_mode_gruneisen_parameter": 2.68, "least_gruneisen_parameter_of_modes_from_50_cm-1": 2.64, "modes": [{"frequency_cm-1": 177, "symmetry": "Eu", "allowed_in": "infrared", "gruneisen_parameter": 2.64, "slope_cm-1_per_GPa": 2.0, "kinetic_energy_and_motion": "Ni 77%, Pt 23%"}, {"frequency_cm-1": 235, "symmetry": "A2u", "allowed_in": "infrared", "gruneisen_parameter": 2.68, "slope_cm-1_per_GPa": 2.7, "kinetic_energy_and_motion": "Ni 77%, Pt 23%"}], "bulk_modulus_GPa": 232, "percent_change_of_axes_for_1_percent_of_volume": {"a": 0.29, "c": 0.41}}, "ground_state": {"method": "r²SCAN", "program": "dft", "energy_above_hull_meV_per_atom": 0, "magnetic_order": "ferromagnetic"}, "notes_on_the_results": {"notes": ["If it's really a metal, free electrons largely hide the infrared lines.", "Its harmonic spectrum, by frozen waves, has a mode of 300i cm⁻¹ at X, so the crystal may distort at 0 K, and all of this is for the undistorted structure. r²SCAN can invent an imaginary mode in a magnetic metal: in our test it gave a stable ferromagnet (hcp Co) a large one, in two programs. In those waves only one wavevector has an imaginary mode, as in that test, so it may well be invented, and the same error may be in the other modes.", "The remaining notes are on the crystal's structure and ground state.", "Learned potentials relaxed some other structures of this formula and put them higher, and DFT didn't calculate them, so one may still be lower."]}, "run_times": {"this_property": ["r²SCAN relaxation in a fixed cell, 7 runs (2 atoms, 7,514 k-points, spin-polarised, 1 step): 6 to 11 s each on 16 vCPUs (AMD EPYC), summing to 54 s.", "r²SCAN finite-difference Γ-point phonons with their ground state, 3 runs (2 atoms, 7,514 k-points, spin-polarised): 34 to 66 s each on 16 vCPUs (AMD EPYC), summing to 2.5 min.", "Together these used 55 vCPU-minutes."]}}